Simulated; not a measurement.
{"formula": "TaRuB", "space_group": "Pmma", "property": "Bader charges", "method": {"name": "r²SCAN, with Bader's analysis of the density", "program": "our DFT code", "known_error": "In our tests on over 100 crystals, our DFT code's and VASP's mean charges of an element differed by 0.01 e in the median, and by about 0.3 e at most, in perchlorates, where our DFT code's match a calculation with all the electrons."}, "notes": ["Sites are numbered by element in the order of the structure's list, and are given only where an element's atoms differ by 0.05 e or more.", "A Bader charge is not an oxidation state: in a salt it's usually smaller, and in an alloy it also counts how the atoms share the space.", "Our own script averages the atoms' charges, and gives any maximum of the density on a bond between two like atoms of a non-metal or metalloid to those atoms.", "Electrons between the atoms, as in an electride, count as an atom's unless the density has a maximum there.", "The values leave out spin–orbit coupling.", "The remaining notes are on the crystal's structure and ground state.", "A real form can lie above another if it is made at high pressure or temperature. DFT can also misrank two forms, as r²SCAN puts rutile above anatase, and hcp Co above bcc."], "caution": "The crystal's structure or ground state is in some doubt; see the notes after the results.", "structure": {"cell": {"a": 10.823, "b": 3.18, "c": 6.323}, "sites": [["Ta", "2e", 0.25, 0, 0.1443], ["Ta", "4i", 0.044, 0, 0.7775], ["Ru", "2f", 0.25, 0.5, 0.7984], ["Ru", "4j", 0.1251, 0.5, 0.4263], ["B", "2e", 0.25, 0, 0.5508], ["B", "4j", 0.0841, 0.5, 0.05]], "relaxed_in": "r²SCAN", "starting_structure": "a calculated one from the Materials Project"}, "values": {"mean_charges_e": {"Ta": 1.53, "Ru": -0.63, "B": -0.9}, "charges_of_unlike_sites_e": {"Ta1": 1.58, "Ta2": 1.5, "B1": -0.41, "B2": -1.14}, "mean_basin_volumes_Å3": {"Ta": 12.0, "Ru": 15.3, "B": 9.0}}, "ground_state": {"method": "r²SCAN", "program": "our DFT code", "energy_above_hull_meV_per_atom": 15, "magnetic_order": "none"}, "notes_on_the_results": {"notes": ["The remaining notes are on the crystal's structure and ground state.", "The crystal lies 15 meV per atom above another structure of this formula, one from the Materials Project in space group Pbam."]}, "run_times": {"this_property": ["Our DFT code, r²SCAN single point with Bader charges (18 atoms, 384 k-points): 19 s on 16 vCPUs (AMD EPYC)."]}}